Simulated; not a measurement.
{"formula": "CdPt3O6", "space_group": "Cmmm", "property": "electric field gradients and quadrupole couplings", "method": {"name": "r²SCAN", "program": "dft", "known_error": "In our tests on 74 crystals, 83 quadrupole couplings of various elements lay typically 10% from the measured ones, and within 25% four times in five, though small ones can be far off."}, "notes": ["The gradients are for atoms at rest. Vzz is the tensor's principal value of largest size. A coupling is the size of eQVzz/h, for the isotope's tabulated quadrupole moment Q (Stone, IAEA, INDC(NDS)-0833, 2021). A site's number counts its element's sites in the structure's order.", "Spin–orbit coupling is left out, which can move the gradients at and beside Pt. In our tests it moved some heavy elements' by next to nothing, and Bi's in Bi₂Se₃ by over half.", "The remaining notes are on the crystal's structure and ground state.", "The gap of an oxide of Zn, Cd, In or tetravalent Sn in r²SCAN is often half the real one."], "caution": "Some of these results are doubtful; see the notes after them.", "structure": {"cell": {"a": 7.224, "b": 10.195, "c": 3.188}, "sites": [["Cd", "2a", 0, 0, 0], ["Pt", "2b", 0.5, 0, 0], ["Pt", "4f", 0.25, 0.25, 0.5], ["O", "4j", 0, 0.1624, 0.5], ["O", "8p", 0.2061, 0.3705, 0]], "relaxed_in": "r²SCAN", "starting_structure": "a calculated one from the Materials Project"}, "values": {"sites": {"Cd": {"Vzz_1e21_V_per_m2": -10.1, "asymmetry": 0.85}, "Pt1": {"Vzz_1e21_V_per_m2": null}, "Pt2": {"Vzz_1e21_V_per_m2": null}, "O1": {"Vzz_1e21_V_per_m2": -13.7, "asymmetry": 0.63, "Vzz_axis": "along c", "isotope": "17O", "quadrupole_coupling_size_MHz": 8.45, "highest_NQR_line_MHz": 2.38}, "O2": {"Vzz_1e21_V_per_m2": -11.9, "asymmetry": 0.12, "Vzz_axis": "at 72° to its shortest bond (to Pt)", "isotope": "17O", "quadrupole_coupling_size_MHz": 7.37, "highest_NQR_line_MHz": 2.21}}}, "ground_state": {"method": "r²SCAN", "program": "dft", "energy_above_hull_meV_per_atom": 0, "magnetic_order": "none"}, "notes_on_the_results": {"notes": ["In 10²¹ V/m², Vzz comes out as −0.9 (asymmetry 0.60) at Pt1 and −16.8 (asymmetry 0.69) at Pt2. That isn't given as a value, since it's what is left of large parts that cancel, on which our codes have disagreed.", "By Löwdin's projections, O1's p orbital along the axis of Vzz holds 1.89 electrons, and the two across it 1.58 each on average; O2's p orbital along the axis of Vzz holds 1.83 electrons, and the two across it 1.55 each on average. These counts move charge from anions to cations, so they compare only between sites with like neighbours, and to about 0.03 electron. In our tests such counts followed large changes of a gradient, but not always those of about 10%.", "Where the asymmetry is near 1, Vzz's sign and axis say little."]}, "run_times": {"this_property": ["r²SCAN single point with electric field gradients (10 atoms, 300 k-points): 11 s on 4 vCPUs (AMD EPYC).", "r²SCAN single point (10 atoms, 300 k-points): 23 s on 4 vCPUs (Intel Xeon).", "Together these used 2.3 vCPU-minutes."]}}